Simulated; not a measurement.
{"formula": "Sc5Ge3", "space_group": "P6_3/mcm", "property": "electron–phonon coupling and superconductivity", "method": {"name": "Harmonic phonons and their coupling to the electrons by linear response in r²SCAN, without spin–orbit coupling, and then the isotropic Eliashberg equations, with an assumed μ* of 0.13, the conventional value (arXiv:cond-mat/9604124), which we take at the phonons' root mean square energy", "program": "dft", "known_error": "In our tests on 39 superconductors it gave 0.3 to 5.5 times the measured transition temperature, and typically 1.3 times, on 20 its λ was typically 1.5 times the value inferred from experiment, and a few metals that hardly superconduct, or don't, got transitions of up to 12 K."}, "notes": ["The mesh of phonons stands for a supercell 12 Å wide. The electrons' smearing of 0.4 eV, with which the phonons were calculated, can hide a weak charge-density wave. For the sums over the Fermi surface, the phonons and their coupling were interpolated onto a much denser mesh.", "A transition temperature of zero means that none was found down to 0.1 K."], "values": {"electron_phonon_coupling_lambda": 0.22, "lambda_by_the_element_that_moves": {"Sc": 0.14, "Ge": 0.08}, "three_lowest_branches_share_of_lambda_percent": 13, "most_strongly_coupled_share_of_the_zone_that_gives_half_of_lambda_percent": 43, "superconducting_temperature_K": 0.0, "superconducting_temperature_at_other_mu_star_K": {"0.10": 0, "0.16": 0}, "superconducting_temperature_anisotropic_K": 0.0, "sommerfeld_coefficient_with_phonon_enhancement_mJ_per_K2_per_mol_of_formula_units": 13, "states_of_both_spins_at_fermi_level_per_eV_per_atom": 0.58, "plasma_energy_eV": 1.7, "root_mean_square_fermi_speed_1e6_m_per_s": 0.2, "coupling_weighted_logarithmic_mean_phonon_energy_meV": 20, "coupling_weighted_root_mean_square_phonon_energy_meV": 24, "lambda_times_mean_square_phonon_energy_meV2": 120, "phonon_energy_below_which_half_of_lambda_lies_meV": 22, "highest_phonon_energy_meV": 38}, "structure": {"cell": {"a": 7.936, "c": 5.902}, "sites": [["Sc", "4d", "1/3", "2/3", 0], ["Sc", "6g", 0.2412, 0, 0.25], ["Ge", "6g", 0.607, 0, 0.25]], "relaxed_in": "r²SCAN", "starting_structure": "a calculated one from the Materials Project"}, "ground_state": {"method": "r²SCAN", "program": "dft", "energy_above_hull_meV_per_atom": 0, "magnetic_order": "none"}, "notes_on_the_results": {"notes": ["With an eighth of the points on the mesh for the Fermi surface, λ comes out 7% lower. That is usually mostly the coarser mesh's own error, and no error bar. The full mesh's density of states is within 3% of the converged one. The phonons' own mesh wasn't refined."]}, "run_times": {"this_property": ["r²SCAN single point (16 atoms, 36 k-points): 9 s on 4 vCPUs (AMD EPYC).", "r²SCAN single point (16 atoms, 441 k-points): 12 s on 16 vCPUs (AMD EPYC).", "r²SCAN relaxation (16 atoms, 175 k-points, 2 steps): 10 s on 16 vCPUs (AMD EPYC).", "r²SCAN DFPT electron–phonon coupling with its ground state, Boltzmann resistivity and Eliashberg equations (16 atoms, 6×6×6 k-mesh, 2×2×2 q-mesh, 14×14×14 fine k- and q-mesh): 99 min on 60 vCPUs (AMD EPYC).", "Together these used 99 vCPU-hours."]}}